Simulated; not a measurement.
{"formula": "CaLaPdGe2", "space_group": "C2/m", "property": "relaxed structure and formation energy", "method": {"name": "r²SCAN", "program": "dft", "known_error": "On alloys and other crystals with few anions or none in our tests, it missed measured formation enthalpies by 0.05 eV per atom and volumes by 1.5% on average. Its competing phases and elements may have used any of our builds. Put on one zero, their energies agreed within 0.13 meV per atom in nine of ten, but about one magnetic run in fifty ended in another state."}, "notes": ["The hull is built from a list of measured and predicted phases of these elements, in the same method. Most of those were relaxed by a learned potential and then loosely by DFT, which in a few left the potential's cell as it was.", "In our tests the cohesive energies of 22 transition metals missed by 0.4 eV per atom on average, and a compound carries its elements' errors in proportion.", "The states at the Fermi level are averaged over about 0.1 eV.", "A label such as Ge1 counts that element's sites, in the structure's order.", "Our list of phases has no other structure of this formula, so none was compared."], "caution": "Some of these results are doubtful; see the notes after them.", "values": {"formation_energy_eV_per_atom": -0.925, "energy_above_hull_meV_per_atom": 0, "cohesive_energy_eV_per_atom": 4.5, "band_gap_eV": 0.0, "states_at_fermi_level_per_eV_per_atom": 0.47, "unenhanced_sommerfeld_coefficient_mJ_per_K2_per_mol_of_atoms": 1.1, "density_g_per_cm3": 6.04, "volume_Å3_per_atom": 23.69, "magnetic_order": "none", "dimensions_of_bonding": 3, "is_polar": false, "nearest_neighbours_Å": {"Ge–Ge": 2.46, "Pd–Ge": 2.54, "Ca–Pd": 3.11, "La–Ge": 3.16}, "neighbours": {"Ca": "2 Pd at 3.11 Å, 6 Ge (1 at 3.13, 4 at 3.14 and 1 at 3.25 Å), 3 Ca (1 at 3.67 and 2 at 3.83 Å) and 1 La at 3.82 Å", "La": "7 Ge at 3.16 to 3.35 Å and 4 Pd (1 at 3.17, 2 at 3.22 and 1 at 3.34 Å)", "Pd": "3 Ge (2 at 2.54 and 1 at 2.57 Å), 2 Ca at 3.11 Å and 4 La (1 at 3.17, 2 at 3.22 and 1 at 3.34 Å)", "Ge1": "1 Ge at 2.46 Å, 2 Pd at 2.54 Å, 1 Ca at 3.13 Å and 5 La (1 at 3.16, 2 at 3.22 and 2 at 3.35 Å)", "Ge2": "1 Pd at 2.57 Å, 1 Ge at 2.57 Å (Pd–Ge–Ge 109°), 5 Ca (4 at 3.14 and 1 at 3.25 Å) and 2 La at 3.27 Å"}, "lowest_mixture_of_other_formulas": [{"formula": "La2PdGe3", "space_group": "Fmmm", "share_of_atoms": 0.4, "formation_energy_eV_per_atom": -0.979, "structure_is_from": "Alexandria"}, {"formula": "Ca3Pd2Ge2", "space_group": "Pbcm", "share_of_atoms": 0.35, "formation_energy_eV_per_atom": -0.836, "structure_is_from": "Alexandria"}, {"formula": "Ca3La2Ge4", "space_group": "P2_1/c", "share_of_atoms": 0.15, "formation_energy_eV_per_atom": -0.897, "structure_is_from": "Alexandria"}, {"formula": "LaPdGe", "space_group": "Pnma", "share_of_atoms": 0.1, "formation_energy_eV_per_atom": -1.019, "structure_is_by_analogy": true}], "energy_above_that_mixture_meV_per_atom": -4}, "structure": {"cell": {"a": 10.985, "b": 4.395, "c": 11.415, "beta": 120.71}, "sites": [["Ca", "4i", 0.1942, 0, 0.1018], ["La", "4i", 0.0515, 0, 0.345], ["Pd", "4i", 0.2519, 0, 0.6845], ["Ge", "4i", 0.371, 0, 0.4204], ["Ge", "4i", 0.4941, 0, 0.1098]], "relaxed_in": "r²SCAN", "before_relaxation": {"source": "a calculated one from the Open Quantum Materials Database", "space_group": "C2/m", "cell": {"a": 10.803, "b": 4.527, "c": 10.859, "beta": 118.76}, "sites": [["Ca", "4i", 0.1841, 0, 0.1084], ["La", "4i", 0.0093, 0, 0.325], ["Pd", "4i", 0.2708, 0, 0.6513], ["Ge", "4i", 0.3604, 0, 0.442], ["Ge", "4i", 0.4841, 0, 0.1121]]}}, "notes_on_the_results": {"notes": ["DFT reaches this structure both by itself and after a learned potential has taken the relaxation's first steps. No distortion of lower symmetry was looked for, except any that an order of spins or orbitals brings, so the crystal may be unstable against one.", "The crystal's relaxation moved far from the starting structure.", "The formation energy is relative to fcc Ca, double hcp La, fcc Pd (ferromagnetic in r²SCAN, unlike the real metal; the moments lower that metal by about 10 meV per Pd atom) and diamond Ge.", "The relaxed crystal is itself among the listed phases, one from OQMD.", "No lower state came from starting with parallel spins."]}, "run_times": {"relaxation_and_ground_state": ["The learned potential PET-MAD, first guess at the structure, which DFT may not use (10 atoms): 13 s on 4 vCPUs (AMD EPYC).", "r²SCAN single point, 3 runs (10 atoms): from 18 s (128 k-points, light settings) to 23 s (50 k-points, spin-polarised) on 4 vCPUs (AMD EPYC), summing to 64 s.", "r²SCAN single point, 3 runs (10 atoms): from 11 s (128 k-points, spin-polarised, light settings) to 13 s (450 k-points) on 16 vCPUs (AMD EPYC), summing to 36 s.", "r²SCAN relaxation, 2 runs (10 atoms): 13 s (81 k-points, 7 steps) and 20 s (196 k-points, 5 steps) on 16 vCPUs (AMD EPYC).", "r²SCAN single point with band energies (10 atoms, 240 k-points, bands at 278 k-points): 25 s on 16 vCPUs (AMD EPYC).", "Together these used 30 vCPU-minutes."]}}